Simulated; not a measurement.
{"formula": "Y2MgRh4As3", "space_group": "P-4m2", "property": "relaxed structure and formation energy", "method": {"name": "r²SCAN", "program": "dft", "known_error": "On compounds other than oxides and halides in our tests, it missed measured formation enthalpies by 0.06 eV per atom and volumes by 1.6% on average. Its competing phases and elements may have used any of our builds. Put on one zero, their energies agreed within 0.13 meV per atom in nine of ten, but about one magnetic run in fifty ended in another state."}, "notes": ["A learned potential took the relaxation's first steps, and DFT finished it. No distortion of lower symmetry was looked for, except any that an order of spins or orbitals brings, so the crystal may be unstable against one.", "The hull is built from a list of measured and predicted phases of these elements, in the same method. Most of those were relaxed by a learned potential and then loosely by DFT, which in a few left the potential's cell as it was.", "In our tests the cohesive energies of 22 transition metals missed by 0.4 eV per atom on average, and a compound carries its elements' errors in proportion.", "The states at the Fermi level are averaged over about 0.1 eV.", "A label such as Rh1 counts that element's sites, in the structure's order.", "Our list of phases has no other structure of this formula, so none was compared."], "values": {"formation_energy_eV_per_atom": -0.971, "energy_above_hull_meV_per_atom": 65, "cohesive_energy_eV_per_atom": 5.0, "band_gap_eV": 0.0, "states_at_fermi_level_per_eV_per_atom": 0.38, "unenhanced_sommerfeld_coefficient_mJ_per_K2_per_mol_of_atoms": 0.9, "density_g_per_cm3": 7.89, "volume_Å3_per_atom": 17.64, "magnetic_order": "none", "dimensions_of_bonding": 3, "is_polar": false, "nearest_neighbours_Å": {"Rh–As": 2.36, "Mg–Rh": 2.62, "Y–Rh": 3.06}, "neighbours": {"Y": "8 Rh (4 at 3.06 and 4 at 3.33 Å), 6 As (4 at 3.07 and 2 at 3.48 Å) and 2 Mg at 3.48 Å [YAs₆ trigonal prism; 1 more As at 4.12 Å]", "Mg": "4 Rh at 2.62 Å, 4 As at 2.83 Å and 4 Y at 3.48 Å", "Rh1 and Rh2": "4 As at 2.48 Å, 4 Rh at 2.83 Å and 4 Y at 3.33 Å [RhAs₄ tetrahedron]", "Rh3": "3 As (1 at 2.36 and 2 at 2.62 Å), 2 Mg at 2.62 Å and 4 Y at 3.06 Å", "As1": "4 Rh at 2.62 Å, 4 Mg at 2.83 Å and 4 Y at 3.48 Å [distorted AsRh₄Mg₄Y₄ cuboctahedron]", "As2": "5 Rh (1 at 2.36 and 4 at 2.48 Å) and 4 Y at 3.07 Å"}, "shortest_distances_of_other_pairs_Å": {"Y–Y": 4.0, "Mg–Mg": 4.0}, "lowest_mixture_of_other_formulas": [{"formula": "Y6Rh20As13", "space_group": "P-3", "share_of_atoms": 0.377, "formation_energy_eV_per_atom": -0.912, "structure_is_by_analogy": true}, {"formula": "Mg5Rh6As", "space_group": "Immm", "share_of_atoms": 0.24, "formation_energy_eV_per_atom": -0.583, "structure_is_from": "Alexandria"}, {"formula": "YAs", "space_group": "Fm-3m", "share_of_atoms": 0.21, "formation_energy_eV_per_atom": -1.816, "structure_is_from": "the Materials Project"}, {"formula": "Y3Rh7As4", "space_group": "C2/m", "share_of_atoms": 0.174, "formation_energy_eV_per_atom": -0.99, "structure_is_from": "Alexandria"}], "energy_above_that_mixture_meV_per_atom": 65}, "structure": {"cell": {"a": 3.999, "c": 11.027}, "sites": [["Y", "2g", 0, 0.5, 0.2588], ["Mg", "1a", 0, 0, 0], ["Rh", "1c", 0.5, 0.5, 0.5], ["Rh", "1d", 0, 0, 0.5], ["Rh", "2g", 0, 0.5, 0.8462], ["As", "1b", 0.5, 0.5, 0], ["As", "2g", 0, 0.5, 0.6325]], "relaxed_in": "r²SCAN", "before_relaxation": {"source": "a calculated one from the Alexandria database", "space_group": "P-4m2", "cell": {"a": 4.034, "c": 11.079}, "sites": [["Y", "2g", 0, 0.5, 0.2588], ["Mg", "1a", 0, 0, 0], ["Rh", "1c", 0.5, 0.5, 0.5], ["Rh", "1d", 0, 0, 0.5], ["Rh", "2g", 0, 0.5, 0.8478], ["As", "1b", 0.5, 0.5, 0], ["As", "2g", 0, 0.5, 0.6331]]}}, "notes_on_the_results": {"notes": ["Through its 6 As, Y shares faces with 2 Y, edges with 2 Y, 2 Mg and 9 Rh, and corners with 8 Y (Y–As–Y 132 to 134°), 4 Mg and 10 Rh. Through its 4 As, Mg shares edges with 4 Y, 4 Mg and 4 Rh, and corners with 8 Y, 4 Mg (Mg–As–Mg 180°) and 8 Rh. Through their 4 As, Rh1 and Rh2 each share edges with 4 Y and 4 Rh, and corners with 8 Y and 8 Rh (Rh–As–Rh 108 to 126°). Through its 3 As, Rh3 shares edges with 5 Y and 2 Mg, and corners with 2 Y, 4 Mg and 10 Rh (Rh–As–Rh 99 to 126°).", "The formation energy is relative to hcp Y (ferromagnetic in r²SCAN, unlike the real metal; the moments lower that metal by about 40 meV per Y atom), hcp Mg, fcc Rh and black As (not its usual form).", "No lower state came from starting with parallel or opposed spins."]}, "run_times": {"relaxation_and_ground_state": ["The learned potential PET-MAD, first guess at the structure, which DFT may not use (10 atoms): 16 s on 4 vCPUs (AMD EPYC).", "r²SCAN single point, 12 runs: from 12 s (10 atoms, 50 k-points, spin-polarised) to 59 s (20 atoms, 98 k-points, spin-polarised, light settings) on 4 vCPUs (AMD EPYC), summing to 5.3 min.", "r²SCAN single point (20 atoms, 128 k-points, spin-polarised, light settings): 34 s on 16 vCPUs (AMD EPYC).", "r²SCAN relaxation (10 atoms, 256 k-points, 5 steps): 11 s on 16 vCPUs (AMD EPYC).", "r²SCAN single point with band energies (10 atoms, 256 k-points, bands at 126 k-points): 15 s on 16 vCPUs (AMD EPYC).", "Together these used 38 vCPU-minutes."]}}